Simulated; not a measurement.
{"formula": "Nb2O2(SO4)3", "space_group": "Pna2_1", "property": "point defect", "of": {"defect": "Ni on Nb's site", "site_is_one_of": [["Nb", "4a", 0.0646, 0.1242, 0], ["Nb", "4a", 0.1193, 0.6205, 0.0459]]}, "method": {"name": "HSE06 supercell at one k-point, with the atoms held where r²SCAN left them after a search in PBEsol, and corrected for its size", "program": "VASP 6.6.1, with our DFT code for the band gap and the permittivities, and pydefect 0.10.1 for the correction", "known_error": "Twelve levels of V to Ni in five semiconductors, none an oxide or halide, lay 0.2 eV too near the valence band on average and up to 0.75."}, "notes": ["Charges from +1 to −4 were calculated, in a supercell of 76 atoms whose images lie 8.7 Å apart. There, at one mean-value k-point, away from Γ, VASP relaxed 35 defect structures with PBEsol, and then, with r²SCAN, the best at each charge that the defect held. A relaxation stops, often at its first step in the second functional, once it is predicted to gain under 4 meV more in the first or 8 meV in the second, and that gain is counted. One that runs out of steps may have up to 50 meV left. The size correction (after Kumagai and Oba) uses a static permittivity of 5.2 to 10.8 by axis.", "The remaining notes are on the crystal's structure and ground state.", "In a wide-gap oxide of Ti, V, Nb, Ta, Mo or W, the gap in r²SCAN is typically 0 to 15% below the measured edge of absorption, by our tests."], "caution": "Some of these results are doubtful; see the notes after them.", "values": {"stable_charges": null, "transition_levels": null}, "structure": {"cell": {"a": 9.964, "b": 11.889, "c": 8.686}, "sites": [["Nb", "4a", 0.0646, 0.1242, 0], ["Nb", "4a", 0.1193, 0.6205, 0.0459], ["S", "4a", 0.0542, 0.1392, 0.4323], ["S", "4a", 0.1675, 0.496, 0.6546], ["S", "4a", 0.2413, 0.3562, 0.1101], ["O", "4a", 0.0074, 0.0389, 0.5185], ["O", "4a", 0.0386, 0.7667, 0.9661], ["O", "4a", 0.0533, 0.4615, 0.5463], ["O", "4a", 0.0581, 0.1161, 0.2694], ["O", "4a", 0.0691, 0.1312, 0.8069], ["O", "4a", 0.1141, 0.5739, 0.7689], ["O", "4a", 0.1234, 0.6497, 0.2348], ["O", "4a", 0.1282, 0.8218, 0.5386], ["O", "4a", 0.137, 0.281, 0.0421], ["O", "4a", 0.1869, 0.1733, 0.4917], ["O", "4a", 0.2121, 0.4693, 0.0445], ["O", "4a", 0.2368, 0.3996, 0.7109], ["O", "4a", 0.2425, 0.3546, 0.2736], ["O", "4a", 0.2459, 0.0627, 0.0427]], "relaxed_in": "r²SCAN", "starting_structure": "a measured one from the Crystallography Open Database"}, "ground_state": {"method": "r²SCAN", "program": "our DFT code", "energy_above_hull_meV_per_atom": 0, "magnetic_order": "none"}, "notes_on_the_results": {"notes": ["VASP then ran HSE06 on six of the defect's structures and on the perfect cell, with the atoms held. Those are the states that were stable in r²SCAN or might become so, with any other spin that lay lowest in PBEsol but that neither of the two could hold, and the hybrid hasn't tested any other charge. The valence-band top is the perfect cell's highest level, moved by r²SCAN's step from its k-point to the true top, and the gap of 4.7 eV is HSE06's by our DFT code.", "Its levels in HSE06 aren't settled, since not every run finished soundly.", "Counting from the valence-band top, the study from r²SCAN's energies, in the same gap, has (+1/0) at 0.92 eV; (0/−1) at 2.23 eV; (−1/−2) at 3.44 eV; (−2/−4) at 3.86 eV. Not all of that study's levels are settled.", "These further numbers aren't settled. By HSE06's own states, at +1, 0, −1, −2 and −3, (+1/0) lies 0.36 eV above the valence-band top, (0/−1) lies 2.05 eV below the conduction-band bottom, (−1/−2) lies 1.55 eV below the conduction-band bottom and (−2/−3) lies 0.62 eV below the conduction-band bottom."]}, "run_times": {"this_property": ["Our DFT code, r²SCAN single point (76 atoms, 12 k-points): 90 s on 4 vCPUs (Intel Xeon Platinum 8124M).", "Our DFT code, HSE06 single point with band energies (76 atoms, 4 k-points, bands at 3 k-points): 6.2 min on 32 vCPUs (Intel Xeon).", "Our DFT code, r²SCAN single point with band energies (76 atoms, 24 k-points, bands at 4 k-points): 94 s on 4 vCPUs (Intel Xeon 6975P-C).", "Our DFT code, r²SCAN DFPT Γ-point phonons, permittivity and Born charges with their ground state (76 atoms, 12 k-points, further k-points of its own for the field's response): 11 min on 16 vCPUs (Intel Xeon 6975P-C).", "pydefect, finite-size charge corrections, 38 runs: 2 to 4 s each on 4 vCPUs, summing to 91 s.", "Its runs, timed or not, include those on the perfect crystal, and the semilocal search for the defect's structures."]}}